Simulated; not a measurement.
{"formula": "AgP3S6", "space_group": "P2/c", "property": "lattice thermal conductivity", "of": {"temperature_K": 300}, "method": {"name": "harmonic phonons by finite displacements in r²SCAN+rVV10", "program": "Our DFT code for the forces and phonopy 4.13 for the interpolation, with our own scripts for the force constants and sums", "known_error": "In our tests of r²SCAN, 11 of 136 crystals with a measured structure had an imaginary mode, and in 7 crystals whose lowest mode was at 20i to 73i cm⁻¹, VASP's lay within 9 cm⁻¹ of it."}, "notes": ["Wavevectors q are in the reciprocal axes of the conventional cell.", "The remaining notes are on the crystal's structure and ground state.", "r²SCAN+rVV10 puts Cu's and Ag's filled d levels too high, so such a compound's gap is typically 0.6 to 1.1 eV too narrow, and can close."], "caution": "Some of these results are doubtful; see the notes after them.", "structure": {"cell": {"a": 6.692, "b": 11.42, "c": 5.857, "beta": 104.94}, "sites": [["Ag", "2e", 0, 0.0472, 0.25], ["P", "2e", 0, 0.3805, 0.25], ["P", "4g", 0.1715, 0.2434, 0.7979], ["S", "4g", 0.2248, 0.2543, 0.4593], ["S", "4g", 0.2437, 0.3915, -0.0103], ["S", "4g", 0.2934, 0.0968, 0.9528]], "relaxed_in": "r²SCAN+rVV10", "starting_structure": "a calculated one from the Open Quantum Materials Database"}, "values": {"conductivity_W_per_m_K": null}, "ground_state": {"method": "r²SCAN+rVV10", "program": "our DFT code", "energy_above_hull_meV_per_atom": 44, "magnetic_order": "none"}, "notes_on_the_results": {"notes": ["No conductivity was calculated, since the Boltzmann equation needs every phonon to be real.", "There are imaginary modes at 8 of the 8 wavevectors that were calculated. The lowest calculated mode is 93i cm⁻¹ at q = (1/2, 0, 0). It has 60% of its kinetic energy on S and 39% on P. P moves furthest. So the crystal would distort at 0 K, unless zero-point motion prevents it. Heat can make such a structure stable, which harmonic phonons can't show."]}, "run_times": {"this_property": ["Our DFT code, r²SCAN+rVV10 single point, 145 runs: from 8 s (20 atoms, 64 k-points) to 76 s (40 atoms, 32 k-points) on 16 vCPUs, summing to 82 min.", "Our DFT code, r²SCAN DFPT permittivity and Born charges with their ground state (20 atoms, 40 k-points, further k-points of its own for the field's response): 16 s on 16 vCPUs (AMD EPYC).", "phonopy, phonon spectrum and thermal properties from given force constants (20 atoms): 4 s on 4 vCPUs (AMD EPYC).", "phonopy, phonon density of states from given force constants (20 atoms): 4 s on 4 vCPUs (AMD EPYC).", "Together these used 22 vCPU-hours."]}}